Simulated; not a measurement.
{"material": "amorphous SiO₂/largely crystalline HfO₂ with an oxide layer of 50% Ce and 50% Y", "family": "dipole layers between amorphous silica and largely crystalline hafnia", "design": {"dopant": "Y", "codopant": "Ce", "share": 50}, "added_cations_1e14_per_cm2": {"Ce": 3.63, "Y": 3.63}, "method": "Learned potentials made this structure. NEP89 quenched the two films, and PET-MAD relaxed them, and then, with every mass set to 25 u, melted the middle of the stack at 5000 K, held it at 3200 K for 4.5 ps, cooled it to 1400 K in 9 ps and then to 100 K, and relaxed it. r²SCAN at 500 eV (PAW, Γ point, dipole correction) then relaxed it for up to 12 steps, towards 0.12 eV/Å. Atoms tagged 0 stayed where the potentials put them, and those tagged 2 moved as one body. The undoped stacks' and crystalline oxides' values were calculated beforehand in the DFT code, with the same PAW files. A threshold shift is the vacuum step of a blank, which is the same stack with a layer of HfO₂, less this stack's.", "check_against_measurements": "This method missed its check: for six elements, differences between mean shifts were 0.32 V off, where 0.25 was allowed and predicting no change gives 0.44. That supports a large change's direction, and not its size. The other quantities are unchecked. No measured shift was compared for Ce. Measured with Y alone, in other stacks: −0.14 V for 0.1 nm of its oxide, and −0.22 V for 0.7 nm (Zheng et al., IEEE Transactions on Electron Devices, 2022).", "limits": "There is no silicon channel, gate metal or fixed charge, and the layer was put at the interface by hand. The potentials have no explicit long-range electrostatics. PET-MAD's energies favour large dipoles more than r²SCAN's do, so it probably exaggerates differences between layers. The slab's free faces can set its gap. The melt's height is fixed by an assumed volume for each oxide, which the added thickness mostly repeats.", "note": "This is one small glass. Its step scatters from glass to glass by 0.6 to 1.2 V, depending on the layer, so only the mean of many is a prediction. A state's shares are as the DFT code divides it among the atoms, and another division would give other shares.", "zero_of_the_shifts": "The blank only adds HfO₂ to HfO₂, which should shift nothing, yet its vacuum step lies 0.26 ± 0.05 V from that of the stack with no layer, for an unknown cause. So the zero of these shifts is unsure by about that much, and those from the blank were mostly more negative than the measured ones.", "threshold_shift_of_all_cells_V": {"mean": -0.413, "standard_error": 0.062, "cells": 125, "mean_from_the_stack_with_no_layer": -0.145}, "r2SCAN": {"vacuum_step_hafnia_less_silica_eV": -1.259, "slab_gap_eV": 1.478, "highest_filled_state_shares": {"O": 0.92, "Si": 0.01, "Hf": 0.0, "Ce": 0.0, "Y": 0.06}, "lowest_empty_state_shares": {"O": 0.03, "Si": 0.0, "Hf": 0.0, "Ce": 0.96, "Y": 0.0}, "threshold_shift_V": 0.261, "largest_force_left_eV_per_angstrom": 0.118, "dopants": {"Ce": {"effective_coordination_number": 5.48, "oxygen_bond_angstrom": 2.261, "share_of_its_oxygens_on_Si": 0.38, "share_of_its_oxygens_on_Hf": 0.71}, "Y": {"effective_coordination_number": 4.45, "oxygen_bond_angstrom": 2.223, "share_of_its_oxygens_on_Si": 0.56, "share_of_its_oxygens_on_Hf": 0.39}}, "Si_O_Si_bridges": 41, "oxygens_on_one_Si": 14, "O_O_bonds": 0}, "structure_from_the_learned_potentials": {"cell_angstrom": [10.5, 10.5, 29.0], "elements": "O O Si Si Si Si O Si O O O Si O O O O O O O O Si Si Si Si O O O O O O O Si O O O O O O Si O Si O O O Si Si Si Si O O Si Si Si O O O Si O O O O O O Si Si Si O O O O O O Hf O O O Hf O Hf O O Hf Hf O Hf O O O O Hf O Hf Hf O O O O O O O O O O O O O O O O Hf O O Hf Hf O Hf O O O O Hf Hf Hf O Hf Hf Hf Hf O O O O O O Hf O O O O Hf Hf O O Hf O O O O O Ce O O O Y O Y Ce O O O Y O O Y Ce Ce", "tags": "0100001111100111010100100100001000100110110110111110111110110001001100001121112222212221222111221122212121111112122221121212122112112221121121211111111111111111111111", "positions_angstrom": [[1.488, 1.186, 6.81], [3.235, 1.474, 9.542], [5.208, 3.607, 6.154], [2.001, 6.512, 8.375], [0.108, 1.765, 7.504], [2.524, 10.424, 6.584], [1.109, 3.247, 10.649], [0.54, 10.417, 16.85], [4.22, 1.352, 12.239], [3.12, 9.643, 13.262], [9.779, 9.863, 16.008], [10.142, 4.735, 7.804], [2.964, 9.984, 8.103], [9.523, 7.574, 9.621], [6.181, 9.963, 12.195], [10.115, 10.415, 13.134], [0.076, 7.246, 5.01], [0.426, 8.161, 11.836], [6.92, 10.474, 6.022], [7.366, 8.772, 15.156], [5.449, 0.636, 6.356], [6.545, 5.991, 6.296], [5.686, 8.87, 11.08], [3.738, 6.014, 6.019], [5.057, 3.62, 7.77], [6.788, 3.849, 9.798], [7.717, 6.801, 5.54], [5.443, 2.107, 5.677], [2.614, 6.814, 5.186], [1.752, 9.341, 5.652], [1.766, 7.14, 9.858], [5.653, 4.68, 8.834], [9.348, 0.839, 6.995], [1.266, 7.563, 7.379], [6.951, 8.247, 10.274], [9.539, 5.99, 6.984], [3.376, 6.123, 7.604], [4.814, 7.857, 11.915], [10.198, 4.095, 10.608], [9.103, 8.836, 6.125], [5.784, 1.028, 12.517], [0.487, 1.468, 9.072], [10.342, 3.314, 7.024], [8.986, 3.376, 11.451], [7.324, 3.415, 11.267], [9.23, 7.217, 5.94], [2.807, 0.674, 12.789], [9.66, 9.258, 12.183], [4.713, 9.693, 10.096], [9.419, 4.297, 9.178], [1.712, 1.76, 10.16], [4.172, 0.146, 8.981], [7.851, 7.601, 14.114], [6.817, 4.352, 12.495], [10.499, 5.609, 11.173], [3.676, 7.836, 15.328], [0.285, 7.095, 10.577], [7.96, 9.428, 8.22], [1.75, 0.864, 11.528], [9.049, 9.78, 10.751], [6.523, 4.466, 5.728], [3.907, 4.44, 5.591], [3.986, 0.092, 5.836], [8.369, 8.771, 9.661], [1.427, 7.761, 5.762], [8.323, 10.082, 6.793], [6.784, 1.912, 11.63], [4.706, 5.307, 9.952], [5.176, 6.732, 5.829], [1.083, 5.178, 8.415], [6.45, 5.825, 7.946], [5.37, 0.556, 7.976], [7.536, 1.578, 19.742], [2.204, 5.589, 20.369], [7.364, 4.296, 22.167], [6.534, 4.769, 15.916], [5.425, 9.809, 18.4], [9.196, 5.502, 20.343], [7.365, 8.077, 23.546], [0.369, 6.83, 21.965], [3.864, 4.301, 22.177], [5.615, 5.412, 22.451], [3.862, 8.079, 23.552], [0.287, 7.553, 17.587], [5.615, 0.168, 22.459], [0.364, 4.3, 22.177], [9.114, 1.531, 23.939], [7.535, 5.98, 18.258], [2.113, 1.536, 23.946], [3.864, 2.832, 23.57], [5.614, 1.533, 23.937], [0.33, 6.908, 19.668], [7.212, 7.251, 19.837], [2.208, 3.717, 16.762], [2.114, 9.228, 23.983], [2.114, 3.98, 23.99], [1.771, 2.571, 19.49], [2.241, 1.48, 14.091], [9.111, 3.976, 23.988], [0.367, 9.554, 22.167], [3.857, 1.582, 21.984], [5.575, 5.821, 20.143], [2.113, 6.785, 23.93], [5.515, 8.432, 20.112], [7.363, 1.578, 21.981], [4.14, 8.326, 18.02], [4.174, 3.414, 19.133], [10.432, 3.878, 14.421], [9.427, 2.563, 19.307], [3.632, 1.603, 19.882], [9.129, 7.954, 19.569], [3.852, 6.83, 21.966], [0.666, 4.767, 16.028], [0.366, 8.078, 23.551], [5.616, 9.224, 23.978], [2.114, 0.174, 22.464], [7.364, 9.551, 22.16], [1.949, 9.66, 16.493], [7.065, 0.776, 17.956], [3.862, 9.555, 22.167], [2.399, 7.785, 17.072], [0.364, 2.831, 23.571], [6.547, 1.367, 16.023], [9.115, 6.781, 23.918], [0.328, 1.144, 19.866], [9.114, 5.412, 22.45], [2.114, 5.418, 22.455], [3.916, 7.139, 19.8], [5.607, 0.675, 20.184], [5.617, 3.978, 23.989], [9.266, 4.45, 16.681], [2.14, 0.292, 20.431], [5.612, 6.784, 23.917], [0.366, 1.583, 21.984], [7.364, 2.829, 23.567], [0.479, 5.148, 18.399], [8.997, 0.333, 20.406], [9.113, 9.221, 23.976], [7.091, 3.414, 18.954], [8.913, 4.422, 18.665], [9.116, 0.168, 22.46], [3.809, 0.669, 18.184], [7.362, 6.824, 21.963], [2.351, 4.34, 18.773], [0.202, 10.343, 18.407], [7.05, 8.567, 18.137], [6.467, 6.874, 13.713], [8.588, 8.221, 12.817], [3.116, 5.839, 12.954], [5.601, 4.612, 17.825], [5.914, 0.957, 14.12], [0.792, 1.454, 16.381], [5.286, 10.213, 16.274], [3.083, 1.592, 16.224], [1.496, 6.507, 15.576], [10.32, 1.614, 14.404], [8.826, 8.164, 17.064], [3.585, 5.89, 18.065], [8.173, 2.236, 15.108], [5.115, 2.596, 16.465], [5.004, 5.733, 12.079], [2.055, 7.899, 19.31], [8.848, 6.651, 14.991], [2.176, 7.462, 13.619], [5.175, 8.927, 14.439], [8.071, 4.44, 14.649]]}, "structure_after_r2SCAN": {"cell_angstrom": [10.5, 10.5, 29.0], "elements": "O O Si Si Si Si O Si O O O Si O O O O O O O O Si Si Si Si O O O O O O O Si O O O O O O Si O Si O O O Si Si Si Si O O Si Si Si O O O Si O O O O O O Si Si Si O O O O O O Hf O O O Hf O Hf O O Hf Hf O Hf O O O O Hf O Hf Hf O O O O O O O O O O O O O O O O Hf O O Hf Hf O Hf O O O O Hf Hf Hf O Hf Hf Hf Hf O O O O O O Hf O O O O Hf Hf O O Hf O O O O O Ce O O O Y O Y Ce O O O Y O O Y Ce Ce", "tags": "0100001111100111010100100100001000100110110110111110111110110001001100001121112222212221222111221122212121111112122221121212122112112221121121211111111111111111111111", "positions_angstrom": [[1.488, 1.186, 6.81], [3.252, 1.514, 9.48], [5.208, 3.607, 6.154], [2.001, 6.512, 8.375], [0.108, 1.765, 7.504], [2.524, 10.424, 6.584], [1.112, 3.302, 10.627], [0.346, 10.735, 16.566], [4.259, 1.476, 12.105], [3.168, 9.823, 13.191], [9.569, 10.299, 15.663], [10.142, 4.735, 7.804], [2.964, 9.984, 8.103], [9.502, 7.59, 9.605], [6.156, 9.987, 12.129], [10.146, 10.698, 12.919], [0.076, 7.246, 5.01], [0.442, 8.288, 11.758], [6.92, 10.474, 6.022], [7.292, 8.686, 15.086], [5.449, 0.636, 6.356], [6.545, 5.991, 6.296], [5.663, 8.855, 11.068], [3.738, 6.014, 6.019], [5.057, 3.62, 7.77], [6.807, 3.846, 9.741], [7.717, 6.801, 5.54], [5.443, 2.107, 5.677], [2.614, 6.814, 5.186], [1.752, 9.341, 5.652], [1.762, 7.162, 9.85], [5.653, 4.68, 8.834], [9.348, 0.839, 6.995], [1.266, 7.563, 7.379], [6.94, 8.235, 10.282], [9.539, 5.99, 6.984], [3.376, 6.123, 7.604], [4.846, 7.859, 12.002], [10.204, 4.155, 10.609], [9.103, 8.836, 6.125], [5.797, 1.066, 12.392], [0.486, 1.498, 9.069], [10.342, 3.314, 7.024], [8.974, 3.444, 11.455], [7.325, 3.372, 11.191], [9.23, 7.217, 5.94], [2.836, 0.842, 12.711], [9.709, 9.439, 12.103], [4.655, 9.627, 10.078], [9.416, 4.334, 9.185], [1.73, 1.821, 10.11], [4.172, 0.146, 8.981], [8.0, 7.631, 14.053], [6.651, 4.185, 12.422], [10.496, 5.677, 11.17], [3.63, 8.025, 15.204], [0.272, 7.159, 10.552], [7.96, 9.428, 8.22], [1.79, 0.909, 11.449], [9.025, 9.844, 10.673], [6.523, 4.466, 5.728], [3.907, 4.44, 5.591], [3.986, 0.092, 5.836], [8.35, 8.78, 9.652], [1.427, 7.761, 5.762], [8.323, 10.082, 6.793], [6.868, 1.829, 11.472], [4.696, 5.306, 9.938], [5.176, 6.732, 5.829], [1.083, 5.178, 8.415], [6.45, 5.825, 7.946], [5.37, 0.556, 7.976], [7.199, 1.859, 19.547], [1.798, 5.827, 20.106], [6.99, 4.559, 21.909], [6.107, 5.153, 15.657], [5.141, 10.046, 18.242], [8.756, 5.825, 20.103], [6.99, 8.34, 23.288], [-0.005, 7.093, 21.707], [3.49, 4.565, 21.919], [5.241, 5.675, 22.192], [3.488, 8.343, 23.294], [0.021, 7.746, 17.327], [5.24, 0.431, 22.201], [-0.01, 4.564, 21.918], [8.74, 1.794, 23.681], [7.137, 6.175, 18.041], [1.739, 1.799, 23.688], [3.49, 3.095, 23.312], [5.24, 1.796, 23.679], [0.038, 7.135, 19.444], [6.895, 7.446, 19.608], [1.78, 4.194, 16.454], [1.74, 9.491, 23.725], [1.74, 4.243, 23.732], [1.398, 2.793, 19.098], [2.257, 1.726, 13.943], [8.736, 4.239, 23.73], [-0.007, 9.818, 21.909], [3.482, 1.846, 21.725], [5.205, 6.06, 19.903], [1.738, 7.048, 23.672], [5.21, 8.668, 19.933], [6.988, 1.841, 21.723], [3.828, 8.618, 17.856], [3.765, 3.66, 18.756], [10.124, 4.169, 14.267], [9.065, 2.846, 19.178], [3.269, 1.864, 19.582], [8.834, 8.237, 19.319], [3.478, 7.094, 21.708], [0.16, 5.318, 15.784], [-0.008, 8.341, 23.293], [5.242, 9.487, 23.72], [1.74, 0.437, 22.206], [6.99, 9.814, 21.902], [1.696, 9.896, 16.272], [6.894, 0.934, 17.789], [3.488, 9.818, 21.909], [2.146, 8.037, 16.838], [-0.01, 3.094, 23.313], [6.386, 1.57, 15.886], [8.741, 7.044, 23.66], [-0.03, 1.39, 19.6], [8.74, 5.675, 22.192], [1.74, 5.681, 22.197], [3.58, 7.415, 19.586], [5.249, 0.939, 19.946], [5.243, 4.241, 23.731], [8.846, 4.608, 16.496], [1.777, 0.567, 20.154], [5.238, 7.047, 23.659], [-0.008, 1.846, 21.726], [6.99, 3.092, 23.309], [0.055, 5.415, 18.183], [8.653, 0.567, 20.146], [8.739, 9.484, 23.718], [6.717, 3.624, 18.667], [8.53, 4.662, 18.452], [8.742, 0.431, 22.202], [3.558, 0.955, 17.888], [6.988, 7.088, 21.705], [1.955, 4.614, 18.459], [-0.196, 10.585, 18.078], [6.722, 8.751, 17.95], [6.855, 6.657, 13.462], [8.682, 8.451, 12.856], [3.121, 5.849, 12.913], [5.268, 4.924, 17.546], [5.897, 0.999, 13.995], [0.623, 1.778, 16.19], [5.234, 10.347, 16.126], [2.825, 2.159, 16.022], [1.346, 6.88, 15.276], [10.074, 1.888, 14.233], [8.642, 8.77, 17.071], [3.211, 6.196, 17.839], [7.964, 2.433, 14.945], [4.969, 2.836, 16.204], [4.975, 5.687, 12.044], [1.714, 8.185, 19.13], [9.026, 6.716, 14.927], [2.263, 7.593, 13.398], [5.143, 9.103, 14.373], [7.76, 4.651, 14.471]]}, "run_times": ["melt and quench of 2 cells with the learned potential PET-MAD, 64 runs (166 atoms): 2,122 to 6,489 s each on 4 vCPUs (AMD EPYC, Intel Xeon).", "r²SCAN relaxation, 128 runs (166 atoms): 437 to 18,633 s each on 16 vCPUs (AMD EPYC, Intel Xeon).", "HSE06 single point, 4 runs (166 atoms): 492 to 839 s each on 16 vCPUs (AMD EPYC)."]}